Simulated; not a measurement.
{"formula": "Fe2P2O7·2H2O", "space_group": "P2_1/c", "property": "orbital make-up of the electronic states", "method": {"name": "r²SCAN+U (U = 2.5 eV on Fe), with Löwdin's projections of the states", "program": "our DFT code", "known_error": "In our tests on eleven compounds of Cr to Ni, VASP's U, which acts on other orbitals than our DFT code's, gave the d states 1 to 9 points more of the valence edge, in one made the lowest empty state another band's, and moved the d states' centre up by up to 0.4 eV and the anion's p down by up to 0.6 in the five where those were compared, while another choice of orbitals often changes a share by 10 to 60% of itself."}, "notes": ["Our DFT code projects the states on free atoms' orbitals, made orthogonal by Löwdin's method, and our own script averages over energy, so counts and shares are approximate.", "A shell's centre is the mean energy of the middle 80% of its filled states, over all its element's atoms, and its marks are the means around their 10% and 90% points. Its count includes its share of the bonds, so a formally empty shell has one too.", "Energies are from the valence-band top, and states are counted down to −12 eV. A shell may have gaps between its marks, so its centre is a mean and needn't be a level. Weight in a distant band can pull a mark far out, and the centre too.", "The U lowers the filled states of the shell that it acts on and raises the empty ones, so these figures depend on its size.", "The shares of the highest filled and the lowest empty state are means over any states that are degenerate with them. Those within 0.3 eV can differ, since a flatter band nearby can outweigh that state.", "The rest of the states lies in shells that aren't named, such as most elements' outer s, or in no orbital, as between the atoms. Most metals' empty p shells aren't projected on, so their neighbours' counts and shares take in part of that weight.", "The remaining notes are on the crystal's structure and ground state.", "In our tests on oxides, the gap in r²SCAN with a U missed measured ones by 0.5 eV on average, and was about as often too wide as too narrow.", "r²SCAN+U can choose the wrong magnetic order, or give one to a crystal that really has none."], "caution": "Some of these results are doubtful; see the notes after them.", "structure": {"cell": {"a": 6.461, "b": 14.2, "c": 9.271, "beta": 127.66}, "sites": [["Fe", "4e", 0.1864, 0.1107, 0.4209], ["Fe", "4e", 0.2875, 0.7458, 0.8418], ["H", "4e", 0.0158, 0.5503, 0.6825], ["H", "4e", 0.1617, 0.0243, 0.7639], ["H", "4e", 0.3506, 0.601, 0.5222], ["H", "4e", 0.4578, 0.1723, 0.8254], ["P", "4e", 0.1551, 0.1875, 0.0814], ["P", "4e", 0.3827, 0.5848, 0.1449], ["O", "4e", 0.047, 0.5032, 0.2873], ["O", "4e", 0.0665, 0.2018, 0.1996], ["O", "4e", 0.064, 0.6623, 0.6146], ["O", "4e", 0.1913, 0.6433, 0.1516], ["O", "4e", 0.3309, 0.2311, 0.6063], ["O", "4e", 0.3353, 0.0944, 0.1582], ["O", "4e", 0.3202, 0.019, 0.6267], ["O", "4e", 0.4224, 0.6239, 0.0101], ["O", "4e", 0.4742, 0.6507, 0.5527]], "relaxed_in": "r²SCAN+U (U = 2.5 eV on Fe)", "starting_structure": "a measured one from the Crystallography Open Database"}, "values": {"filled_shells": {"Fe 3d": {"electrons_per_atom": 6.2, "centre_eV": -3.29, "lower_mark_eV": -6.2, "upper_mark_eV": -0.4}, "H 1s": {"electrons_per_atom": 0.3, "centre_eV": -8.79, "lower_mark_eV": -9.5, "upper_mark_eV": -5.9}, "P 3p": {"electrons_per_atom": 1.1, "centre_eV": -7.21, "lower_mark_eV": -10.4, "upper_mark_eV": -4.1}, "O 2p": {"electrons_per_atom": 5.1, "centre_eV": -5.12, "lower_mark_eV": -8.8, "upper_mark_eV": -2.5}}, "shares_within_0.3_eV_of_the_valence_band_top_percent": {"Fe 3d": 93, "O 2p": 5, "the rest": 1}, "shares_within_0.3_eV_of_the_conduction_band_bottom_percent": {"Fe 3d": 94, "O 2p": 2, "P 3p": 1, "the rest": 3}, "shares_of_the_highest_filled_state_percent": {"Fe 3d": 93, "O 2p": 6, "the rest": 1}, "shares_of_the_lowest_empty_state_percent": {"Fe 3d": 83, "H 1s": 3, "O 2p": 3, "P 3p": 1, "the rest": 10}}, "ground_state": {"method": "r²SCAN+U", "program": "our DFT code", "energy_above_hull_meV_per_atom": 0, "magnetic_order": "antiferromagnetic"}, "notes_on_the_results": {"notes": ["What a shell has below the lowest energy that is counted, as in the 2s bands of N, O and F, is left out, so its count can be short. That limit may run through a band here, so the marks and centres of P 3p may depend on it.", "The remaining notes are on the crystal's structure and ground state.", "The electrons with a U may settle in several states, and this is the lowest that a search found in this cell."]}, "run_times": {"this_property": ["Our DFT code, r²SCAN+U single point with density of states (136 atoms, 3×3×3 k-mesh, 144-point k-mesh for the density of states, spin-polarised): 19 min on 16 vCPUs (AMD EPYC)."]}}